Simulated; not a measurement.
{"property": "capture of carriers at a defect's level", "host": "wurtzite AlN", "formula": "AlN", "space_group": "P6_3mc", "defect": "Y on a site of Al next to Zn on a site of Al", "symbol": "Y_Al–Zn_Al", "level": "(+1/0)", "series": ["Capture at the levels of Y_Al–Zn_Al in wurtzite AlN", "Capture at the (+1/0) level of Y_Al in wurtzite AlN, alone and with a neighbouring defect", "Capture at the (+1/0) level of Zn_Al in wurtzite AlN, alone and with a neighbouring defect"], "method": "Every value is calculated by DFT, and not measured, in our plane-wave PAW DFT code. Each is under its method's name: the screened hybrid HSE06; DD-r²SCAN, which is r²SCAN with a share of 1/ε∞ = 0.236 of unscreened exact exchange; the middle-range hybrid HISS; or plain r²SCAN, whose gap is too narrow. The cell has 160 sites, on r²SCAN's lattice, with one mean-value k-point and smooth cutoffs centred on 480 eV (HSE06 and HISS) and 510 eV (DD-r²SCAN and r²SCAN). Each charge's start came from a search of many sites, shapes and spins in r²SCAN and HSE06, on an earlier build. HSE06 relaxed those starts. To find two states that a downhill path joins, one charge's structure is then given the other charge and relaxed. Each method relaxed both states at those spins, and followed each along the line through the minima, with closed shells kept unpolarised. Lower electronic states were searched for at both minima's structures, and not at the other points. The points take a looser SCF tolerance than the default, which moved a test's energy by under 0.2 meV. Where the carrier leaves its orbital on the defect, the difference of the two curves is extended as a straight line. Levels have Kumagai and Oba's correction (Phys. Rev. B 89, 195205), and count from that method's own band edges. The ions beyond the cell are added, as a second vibration that a point charge displaces, to the relaxation energies, Huang–Rhys factors, light, barriers and cross-sections. Cross-sections follow Alkauskas, Yan and Van de Walle (Phys. Rev. B 90, 075202), on each method's anharmonic curves. All take HSE06's electron–phonon coupling with the bands within 26 meV of the edge, uncorrected for the cell's charge, and a point charge's Sommerfeld factor at HSE06's harmonic mean mass. That analysis is by our own code. There is no spin–orbit coupling, dispersion term, vibrational entropy or narrowing of the gap by vibrations.", "lab_check": {"result": "This kind missed most of the marks that were set before it was compared with measurements. Only its levels passed. The figures are HSE06's, mostly for Si, Ge and GaN, and no gate oxide or silicon nitride was checked.", "levels": "Passed in HSE06 and DD-r²SCAN, and missed in the other two. 55 of 57 were found, and missed by 0.13 eV on average (10% of the gap), and by up to 0.67. DD-r²SCAN's missed by 0.13, HISS's by 0.18 and r²SCAN's by 0.28. Differences within a host missed by 0.14 eV, which is 90% of their mean size, though those over 0.2 eV had the right sign in 93% of pairs. The only three in oxides (Ga₂O₃ and ZnO) were all about 0.4 eV too shallow (34 to 71% of their depth). HSE06's gaps of GaN and AlN are 8% too narrow, and the other hybrids' 5 to 16% too wide. Oxides' gaps may be further off.", "relaxation_energies": "Missed. 20 were too large by 0.17 eV on average (53% of the measured mean), as an offset and not a factor, and the other hybrids' were larger still. In GaN about 0.07 eV of that comes from how the measured ones are defined. Changes within a host were good to 28%, and those over 0.1 eV had the right sign in 96% of pairs. Ten phonon energies were 37% too low, largely as they leave out the ions beyond the cell.", "light": "Missed. All 16 energies were too low, by 0.45 eV on average (17%; DD-r²SCAN's missed by 12% and HISS's by 11%) and by up to 1.3 in ZnO, though changes over 0.2 eV within a host all had the right sign. Ten widths in GaN were within 11% on average, but their order was unreliable.", "cross_sections": "Missed badly. 30 of 44 got a value. The 16 that release under three times their relaxation energy were off by a median factor of 10, and by up to 10⁵. The other 14 were off by a median factor of about 6,000, and by up to 10¹⁰ or more, nearly all too low, as were all 7 at attractive centres.", "barriers": "Missed. The cross-sections' own had a value for only 11, which missed by 0.02 eV on average, or as much as their size. Of the 16 classical barriers on the curves, 8 were under 0.1 eV, and the rest were 0.12 to 2.3 eV. So a high barrier or a small cross-section here doesn't show that the real capture is slow."}, "known_error": "A random sample, of 69 levels of 25 defects, was repeated in HSE06 in a cell about twice as large, at one k-point. In gaps over 2 eV the levels moved by 0.3% of the gap on average, the relaxation energies by 1.5% of their mean and the barriers by 5% of theirs. In narrower gaps those were 1.3%, 7% and 27%, the last mostly in a few cases. Cross-sections typically moved under twofold, but at worst by over 10⁵ (in Ge). By the later, fuller set of those repeats, about one in nine distances between the minima, and one in seven Huang–Rhys factors, moved by 10% or more. Searching 26 crossings in all coordinates changed their barriers by about 20% of their mean, and lowered 5 by over 0.1 eV. In a small cell, VASP's HSE06 repeated 172 sums of the two relaxation energies to 0.3% of their mean in the wider gaps, and to 0.5% in the narrower. In one more it ended in another electronic state, and was 55% higher. A barrier that rests on an extended curve is rough. Searching 61 defects again, with three times the random moves, found a lower state at 7 of their 183 stable charges (4%).", "definitions": "Q is the mass-weighted distance along the straight line from the higher charge's minimum (x = 0) to the lower's (x = 1). A charge's relaxation energy is its energy at the other's structure above its own minimum. Its phonon energy is from the cell's curvature along Q about that minimum, and its Huang–Rhys factor counts the phonons in its relaxation. A barrier on the curves is the least classical energy at which the two states meet, with the carrier at its band's edge. Tunnelling or a crossing off the line can make a real activation energy far lower, and a repulsive centre's field adds to it. Marcus's is (released − λ)²/4λ, for the mean relaxation energy λ, where the two are within twofold. A capture is inverted if it releases more than the final charge's relaxation energy. Light's energies are vertical ones, between the level and that band's edge. They're given where they lie in the gap and both charges keep the carrier on the defect, and don't show that it glows. A width is at half height, for a Gaussian. It takes one vibration along the line for all those in the cell, and so is narrower than they would give wherever soft and stiff ones both take part. A cross-section is for direct capture by many phonons alone, into one final structure, and is the coefficient over √(3kT/m), with the density-of-states mass. It leaves out capture through excited or hydrogen-like states, other vibrations, Auger capture and light, so a real one can be far larger. The carrier is taken to be in its band, though many oxides trap holes by themselves. A host's atom between the sites, with an empty site beside it, has sometimes just swung aside by about 1 Å, with its bonds whole. A small v is a vacancy.", "notes_with_values_in_HSE06_unless_they_name_another_method": ["Some of these results are doubtful; see the notes after them."], "band_gap_eV": {"HSE06": 5.59, "DD-r²SCAN": 6.65, "HISS": 6.62, "r²SCAN": 4.91}, "level_above_valence_band_eV": {"HSE06": 0.21, "DD-r²SCAN": 0.7, "HISS": 0.58, "r²SCAN": -0.09}, "distance_between_the_minima_u½Å": {"HSE06": 1.61, "DD-r²SCAN": 1.91, "HISS": 2.16, "r²SCAN": 0.97}, "longest_move_of_an_atom_Å": {"HSE06": 0.16, "DD-r²SCAN": 0.2, "HISS": 0.23, "r²SCAN": 0.08}, "part_of_each_relaxation_energy_from_ions_beyond_the_cell_eV": 0.2, "states": [{"charge": 1, "net_spin_μB": 2, "structure_in_HSE06": "One Y lies on a 4-fold site of Al, with 5 N at 2.13 to 2.86 Å. One Zn lies on a 4-fold site of Al, with 4 N at 1.93 to 2.19 Å. Those two atoms are 3.14 Å apart.", "relaxation_is_a_rough_one_from_an_extended_curve_in": "r²SCAN", "relaxation_energy_eV": {"HSE06": 0.51, "DD-r²SCAN": 0.64, "HISS": 0.75, "r²SCAN": 0.35}, "phonon_energy_meV": {"HSE06": 33, "DD-r²SCAN": 32, "HISS": 31, "r²SCAN": 35}, "Huang_Rhys_factor": {"HSE06": 11.0, "DD-r²SCAN": 15.0, "HISS": 19.0, "r²SCAN": 6.1}}, {"charge": 0, "net_spin_μB": 1, "structure_in_HSE06": "One Y lies on a 4-fold site of Al, with 5 N at 2.14 to 2.90 Å. One Zn lies on a 4-fold site of Al, with 4 N at 1.98 to 2.01 Å. Those two atoms are 3.10 Å apart.", "relaxation_energy_eV": {"HSE06": 0.72, "DD-r²SCAN": 0.89, "HISS": 1.02, "r²SCAN": 0.43}, "phonon_energy_meV": {"HSE06": 43, "DD-r²SCAN": 43, "HISS": 42, "r²SCAN": 46}, "Huang_Rhys_factor": {"HSE06": 14.0, "DD-r²SCAN": 18.0, "HISS": 21.0, "r²SCAN": 6.7}}], "electron_capture": {"reaction": "Y_Al–Zn_Al(+1) + e⁻ → Y_Al–Zn_Al(0)", "centre": "attractive", "energy_released_eV": {"HSE06": 5.38, "DD-r²SCAN": 5.95, "HISS": 6.03, "r²SCAN": 5.0}, "barrier_rests_on_an_extended_curve_in": "HSE06, DD-r²SCAN, HISS and r²SCAN", "barrier_on_the_curves_eV": {"HSE06": "over 2.5", "DD-r²SCAN": "over 2.5", "HISS": "over 2.5", "r²SCAN": "over 2.5"}, "Marcus's_barrier_eV": {"HSE06": "over 2.5", "DD-r²SCAN": "over 2.5", "HISS": "over 2.5", "r²SCAN": "over 2.5"}, "emitted_light_eV": {"HSE06": 4.66, "DD-r²SCAN": 5.06, "HISS": 5.01, "r²SCAN": 4.57}, "its_width_at_0_K_eV": {"HSE06": 0.51, "DD-r²SCAN": 0.54, "HISS": 0.55, "r²SCAN": 0.44}, "absorbed_light_that_frees_the_carrier_eV": {"DD-r²SCAN": 6.59}, "doubts_on_the_cross_section": "In HSE06 the capture releases over three times its relaxation energy, where one vibration gives far too little, and other routes usually take over. An attractive centre often captures much faster through its hydrogen-like states.", "direct_multiphonon_cross_section_at_300_K_cm²": {"HSE06": "under 1e-24", "DD-r²SCAN": "under 1e-24", "HISS": "under 1e-24", "r²SCAN": "under 1e-24"}, "in_HSE06": {"coupling_eV_per_u½Å": 0.014, "coupling_taken_at": "Y_Al–Zn_Al(0)", "Sommerfeld_factor_at_300_K": 11.0}}, "hole_capture": {"reaction": "Y_Al–Zn_Al(0) + h⁺ → Y_Al–Zn_Al(+1)", "centre": "neutral", "energy_released_eV": {"HSE06": 0.21, "DD-r²SCAN": 0.7, "HISS": 0.58, "r²SCAN": -0.09}, "barrier_rests_on_an_extended_curve_in": "DD-r²SCAN", "barrier_on_the_curves_eV": {"HSE06": 0.06, "DD-r²SCAN": 0.0, "HISS": 0.01}, "Marcus's_barrier_eV": {"HSE06": 0.07, "DD-r²SCAN": 0.0, "HISS": 0.03, "r²SCAN": 0.15}, "emitted_light_eV": {"DD-r²SCAN": 0.06}, "absorbed_light_that_frees_the_carrier_eV": {"HSE06": 0.94, "DD-r²SCAN": 1.59, "HISS": 1.61, "r²SCAN": 0.34}, "doubts_on_the_cross_section": "A value over 2.7e-14 cm² passes what s-wave scattering allows at 300 K, so it only shows that the capture is very fast.", "direct_multiphonon_cross_section_at_300_K_cm²": {"HSE06": 1.9e-14, "DD-r²SCAN": 1.4e-13, "HISS": 1.2e-13, "r²SCAN": 7.5e-17}, "its_range_among_the_hybrids_in_decades": 0.9, "in_HSE06": {"coupling_eV_per_u½Å": 0.11, "coupling_taken_at": "Y_Al–Zn_Al(+1)", "Sommerfeld_factor_at_300_K": 1.0, "coefficient_at_300_K_cm³_per_s": 1.8e-07, "cross_section_cm²": {"150 K": 2.5e-14, "450 K": 1.8e-14}, "its_activation_energy_near_300_K_eV": -0.01}}, "agreement_between_methods": {"the_level_lies": {"in the gap's lower half": "HSE06, DD-r²SCAN and HISS", "outside the gap": "r²SCAN"}, "the_lower_barrier_on_the_curves_is": {"the hole's": "HSE06, DD-r²SCAN, HISS and r²SCAN"}, "the_electron's_capture_is": {"inverted": "HSE06, DD-r²SCAN, HISS and r²SCAN"}, "the_hole's_capture_is": {"not inverted": "HSE06, HISS and r²SCAN", "inverted": "DD-r²SCAN"}, "range_of_λ_among_the_hybrids_as_percent_of_its_mean": 36}, "atoms_in_HSE06": {"orbital_that_takes_the_carrier": "By Löwdin's projections at x = 0.5 and one k-point, which can make like atoms differ, it has 45% on N6 (mostly p), 10% on N1 (mostly p), 6% on N2 (mostly p), 6% on Zn1 (mostly d) and 5% on N8 (mostly p), and 6% on the half of the atoms that is furthest from the defect.", "bonds_and_near_distances_that_change_most_Å_from_+1_to_0": ["N6–Zn1 2.190 → 1.994", "N6–Al3 1.913 → 1.854", "N1–Zn1 1.926 → 1.985", "Al2–N6 1.907 → 1.857", "Al1–N6 1.906 → 1.857", "N2–Zn1 1.933 → 1.982"], "columns": "atom | place at x = 0, in Å from the defect's middle | move to x = 1, in Å | moments at x = 0 and 1, in μB | Bader charges likewise", "nearest_atoms": ["Y1 | -0.75 1.38 -0.01 | 0.02 -0.03 0.02 | 0.07 0.07 | 2.01 2.00", "Zn1 | 0.75 -1.38 0.01 | 0.00 0.01 0.16 | 0.12 0.05 | 1.11 1.10", "N1 | -0.93 -2.18 -0.49 | 0.01 0.00 -0.03 | 0.07 0.00 | -2.22 -2.30", "N2 | 2.42 -2.20 -0.51 | -0.01 0.01 -0.03 | 0.17 0.16 | -2.15 -2.18", "N3 | 1.12 0.44 -0.63 | 0.00 -0.01 -0.03 | 0.56 0.53 | -1.70 -1.74", "N4 | -2.58 0.44 -0.56 | 0.01 0.00 0.00 | 0.02 0.02 | -2.32 -2.33", "N5 | -0.81 3.46 -0.55 | 0.00 -0.02 0.00 | 0.00 0.00 | -2.34 -2.35", "N6 | 0.74 -1.24 2.19 | 0.00 0.01 -0.04 | 0.51 0.00 | -1.88 -2.31", "N7 | -0.81 1.45 2.18 | 0.00 0.00 0.02 | 0.00 0.00 | -2.36 -2.36", "Al1 | 2.35 -2.17 2.61 | -0.06 0.04 0.01 | 0.02 0.00 | 2.48 2.48", "Al2 | -0.87 -2.16 2.61 | 0.06 0.04 0.01 | 0.02 0.00 | 2.48 2.48", "Al3 | 0.77 0.61 2.69 | 0.00 -0.06 0.00 | 0.02 0.00 | 2.48 2.48", "N8 | 2.29 -2.13 4.49 | 0.01 -0.01 0.02 | 0.05 0.00 | -2.45 -2.48"]}, "curves_in_HSE06": {"columns": "x | Q in u½Å | the cell's energy in eV above its own minimum, of Y_Al–Zn_Al(+1) | of Y_Al–Zn_Al(0). Brackets mark a point that the curve leaves out, as one charge's electrons are changing their state there or before it, and a dash one that wasn't obtained.", "points": ["-2.77 | -4.47 | 2.595 | –", "-2.03 | -3.27 | 1.396 | –", "-1.33 | -2.14 | 0.599 | –", "-0.65 | -1.05 | 0.144 | (0.952)", "0.00 | 0.00 | 0.000 | 0.524", "0.25 | 0.40 | 0.021 | 0.302", "0.50 | 0.81 | 0.083 | 0.138", "0.75 | 1.21 | 0.181 | 0.035", "1.00 | 1.61 | 0.309 | 0.000", "1.50 | 2.42 | (0.614) | 0.155", "1.97 | 3.18 | – | 0.625", "2.42 | 3.90 | – | 1.431", "2.86 | 4.61 | – | 2.641"]}, "host_crystal": {"primitive_cell_Å": ["3.1071 0.0000 0.0000", "-1.5536 2.6908 0.0000", "0.0000 0.0000 4.9789"], "supercell_matrix": [[-4, 0, 0], [1, -2, 2], [2, 5, 0]], "nearest_image_Å": 12.4, "means_over_directions_in_r²SCAN": {"optical_permittivity": 4.24, "static_permittivity": 8.23, "mean_longitudinal_optical_phonon_meV": 113}, "masses_of_one_band_and_valley_in_HSE06": {"electron": {"density_of_states": 0.3, "harmonic_mean": 0.3}, "hole": {"density_of_states": 1.6, "harmonic_mean": 0.64}}}, "notes_on_the_results": {"notes_with_values_in_HSE06_unless_they_name_another_method": ["This Y_Al–Zn_Al(0) lies 0.04 eV above the lowest that was found at that charge. The level between the two charges' lowest states is at 0.17 eV from the valence band's edge.", "In r²SCAN the level lies outside the gap, so one of the two charges would give up its carrier to a band."]}, "run_times": ["HSE06 relaxation and search for lower electronic states in our DFT code, 3 runs (160 atoms): 21 to 34 s each on one H100.", "HSE06 in our DFT code: both charges' relaxations, the points of both curves, and the searches for lower electronic states (160 atoms): 186 s on one H100.", "HSE06 relaxation of the perfect supercell, and band edges in the primitive cell, in our DFT code (160 atoms): 16 s on one H200.", "HSE06 electron–phonon couplings with the band edges in our DFT code (160 atoms): 131 s on one H100.", "DD-r²SCAN in our DFT code: both charges' relaxations, the points of both curves, and the searches for lower electronic states (160 atoms): 299 s on one H100.", "DD-r²SCAN relaxation of the perfect supercell, and band edges in the primitive cell, in our DFT code (160 atoms): 17 s on one H200.", "HISS in our DFT code: both charges' relaxations, the points of both curves, and the searches for lower electronic states (160 atoms): 231 s on one H100.", "HISS relaxation of the perfect supercell, and band edges in the primitive cell, in our DFT code (160 atoms): 34 s on one H200.", "r²SCAN in our DFT code: both charges' relaxations, the points of both curves, and the searches for lower electronic states (160 atoms): 639 s on 32 vCPUs (AMD EPYC 9755).", "r²SCAN relaxation of the perfect supercell, and band edges in the primitive cell, in our DFT code (160 atoms): 12 s on one H200."]}